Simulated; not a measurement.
{"formula": "Sc6Pt2In", "space_group": "Immm", "property": "electric field gradients and quadrupole couplings", "method": {"name": "r²SCAN", "program": "dft", "known_error": "These runs use's own PAW data, which differ from the ground state's."}, "notes": ["The gradients are for atoms at rest. Vzz is the tensor's principal value of largest size. A coupling is the size of eQVzz/h, for the isotope's tabulated quadrupole moment Q (Stone, IAEA, INDC(NDS)-0833, 2021). A site's number counts its element's sites in the structure's order.", "Spin–orbit coupling is left out, which can move the gradients at and beside Pt and In. In our tests it moved some heavy elements' by next to nothing, and Bi's in Bi₂Se₃ by over half."], "structure": {"cell": {"a": 8.917, "b": 9.009, "c": 9.78}, "sites": [["Sc", "8l", 0, 0.2919, 0.2364], ["Sc", "8m", 0.2061, 0, 0.1707], ["Sc", "8n", 0.2923, 0.3135, 0], ["Pt", "4g", 0, 0.1582, 0], ["Pt", "4i", 0, 0, 0.3597], ["In", "2b", 0, 0.5, 0.5], ["In", "2d", 0.5, 0, 0.5]], "relaxed_in": "r²SCAN", "starting_structure": "a calculated one from the Alexandria database"}, "values": {"sites": {"Sc1": {"Vzz_1e21_V_per_m2": 2.55, "asymmetry": 0.15, "isotope": "45Sc", "quadrupole_coupling_size_MHz": 13.6, "highest_NQR_line_MHz": 2.9}, "Sc2": {"Vzz_1e21_V_per_m2": -1.38, "asymmetry": 0.24, "isotope": "45Sc", "quadrupole_coupling_size_MHz": 7.34, "highest_NQR_line_MHz": 1.56}, "Sc3": {"Vzz_1e21_V_per_m2": -4.41, "asymmetry": 0.39, "isotope": "45Sc", "quadrupole_coupling_size_MHz": 23.5, "highest_NQR_line_MHz": 4.95}, "Pt1": {"Vzz_1e21_V_per_m2": 54.8, "asymmetry": 0.61, "Vzz_axis": "along c"}, "Pt2": {"Vzz_1e21_V_per_m2": -30.3, "asymmetry": 0.47, "Vzz_axis": "along b"}, "In1": {"Vzz_1e21_V_per_m2": 4.47, "asymmetry": 0.64, "isotope": "115In", "quadrupole_coupling_size_MHz": 83.4, "highest_NQR_line_MHz": 13.4}, "In2": {"Vzz_1e21_V_per_m2": 5.51, "asymmetry": 0.43, "isotope": "115In", "quadrupole_coupling_size_MHz": 103, "highest_NQR_line_MHz": 16.9}}}, "ground_state": {"method": "r²SCAN", "program": "dft", "energy_above_hull_meV_per_atom": 58, "magnetic_order": "none"}, "notes_on_the_results": {"notes": ["By Löwdin's projections in the DFT code, Pt1's d orbitals hold 8.97 electrons, and dxy + dx²−y² − (dxz + dyz)/2 − dz² is 0.00, with z along the axis of Vzz; Pt2's d orbitals hold 8.99 electrons, and dxy + dx²−y² − (dxz + dyz)/2 − dz² is −0.01, with z along the axis of Vzz. These counts move charge from anions to cations, so they compare only between sites with like neighbours, and to about 0.03 electron. A positive imbalance makes Vzz more positive, but uneven p orbitals, which aren't counted, often outweigh it.", "The gradient at Pt1 and Pt2 is what is left of large parts that cancel.", "At Sc1, Sc2, Sc3, In1 and In2, a coarser mesh of k-points may change the gradient by up to a quarter, or by 0.04 × 10²¹ V/m² where it is small.", "We haven't compared a gradient at Pt1 and Pt2 with measurement, so the known error doesn't cover it."]}, "run_times": {"this_property": ["r²SCAN single point with electric field gradients (18 atoms, 500 k-points): 2.1 min on 4 vCPUs (Intel Xeon).", "r²SCAN single point with electric field gradients on a coarser k-mesh as a check (18 atoms, 6×6×6 k-mesh): 3.1 min on 4 vCPUs (Intel Xeon).", "r²SCAN single point (18 atoms, 6×6×6 k-mesh): 38 s on 16 vCPUs (Intel Xeon).", "Together these used 31 vCPU-minutes."]}}